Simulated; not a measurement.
{"formula": "Li4Pt3Si", "space_group": "R32", "property": "Seebeck coefficient against doping and temperature", "of": {"carriers": "electrons"}, "method": {"name": "Boltzmann equation at a constant relaxation time, on HSE06's bands with spin–orbit coupling, as our own script fitted them to its levels and r²SCAN's", "program": "The DFT code and BoltzTraP2 26.3.1", "known_error": "In our tests on five undoped semimetals at 300 K, it had the wrong sign in two, and missed the measured coefficients by 8 to 79 μV/K, while it gave another, Fe₂VAl, a false gap of about 1 eV. In later tests with the DFT code on ScAs and WSi₂, whose bands overlap by over 1 eV, it had the right signs, and missed their small coefficients by up to 7 μV/K. Our only test on a doped crystal whose bands overlap by over 0.1 eV in r²SCAN was Cu₃SbSe₄, which is really a semiconductor, and there it missed measured coefficients by up to 370 μV/K."}, "notes": ["Each mass is that of one parabolic band with as many electrons and the same conductivity or Seebeck coefficient. Those are of the electrons alone, and count the undoped crystal's own among them.", "The values without an axis are for grains of all orientations side by side.", "While one sign of carrier conducts, the coefficient depends on how the relaxation time changes with energy, and not on its length. The second set of values has scattering in proportion to the density of states, which in doped crystals missed measurements by more, nearly always falling short, and sometimes had the wrong sign. Among undoped semimetals it had the measured sign in CoSi, NbP, NbAs, TaAs and ScAs, but on r²SCAN's bands not in Fe₂VAl.", "Doping only moves the Fermi level in the static crystal's bands, which is crude at 10²¹ per cm³. Phonon drag and polarons are left out, and whether the crystal can be so doped or so heated isn't calculated."], "caution": "Some of these results are doubtful; see the notes after them.", "values": {"net_doping_per_cm3": [1e+18, 1e+19, 1e+20, 1e+21], "seebeck_coefficient_microvolt_per_K": {"300 K": [0, 0, 0, 1], "600 K": [3, 3, 3, 3], "900 K": [5, 5, 5, 5]}, "seebeck_coefficient_with_scattering_by_density_of_states_microvolt_per_K": {"300 K": [10, 10, 9, 6], "600 K": [21, 21, 21, 18], "900 K": [27, 27, 27, 25]}, "seebeck_coefficient_by_axis_microvolt_per_K": {"a": {"300 K": [1, 0, 0, -1], "600 K": [4, 4, 4, 1], "900 K": [5, 5, 5, 2]}, "c": {"300 K": [0, 0, 0, 3], "600 K": [2, 2, 3, 7], "900 K": [5, 5, 5, 10]}}, "conductivity_over_relaxation_time_1e18_per_ohm_m_s": {"300 K": [200, 200, 200, 200], "600 K": [200, 200, 200, 190], "900 K": [200, 200, 200, 200]}, "conductivity_over_relaxation_time_by_axis_1e18_per_ohm_m_s": {"a": {"300 K": [200, 200, 200, 210], "600 K": [210, 210, 210, 210], "900 K": [210, 210, 210, 210]}, "c": {"300 K": [180, 180, 180, 170], "600 K": [170, 170, 170, 170], "900 K": [170, 170, 170, 170]}}, "undoped_seebeck_coefficient_microvolt_per_K": {"300 K": 0, "600 K": 3, "900 K": 5}, "undoped_seebeck_coefficient_with_scattering_by_density_of_states_microvolt_per_K": {"300 K": 10, "600 K": 21, "900 K": 27}, "undoped_seebeck_coefficient_by_axis_microvolt_per_K": {"a": {"300 K": 1, "600 K": 4, "900 K": 5}, "c": {"300 K": 0, "600 K": 2, "900 K": 5}}, "undoped_conductivity_over_relaxation_time_1e18_per_ohm_m_s": {"300 K": 200, "600 K": 200, "900 K": 200}, "undoped_conductivity_over_relaxation_time_by_axis_1e18_per_ohm_m_s": {"a": {"300 K": 200, "600 K": 210, "900 K": 210}, "c": {"300 K": 180, "600 K": 170, "900 K": 170}}, "undoped_carriers_of_each_sign_per_cm3": {"300 K": 1.4e+21, "600 K": 1.5e+21, "900 K": 1.6e+21}, "fermi_level_above_the_conduction_band_bottom_eV": {"300 K": [0.58, 0.58, 0.58, 0.64], "600 K": [0.57, 0.57, 0.58, 0.64], "900 K": [0.57, 0.57, 0.57, 0.63]}, "conductivity_mass_in_electron_masses": {"300 K": [0.57, 0.57, 0.58, 0.65], "600 K": [0.6, 0.6, 0.61, 0.67], "900 K": [0.64, 0.64, 0.65, 0.72]}, "seebeck_mass_in_electron_masses": {"300 K": [1.5, 1.5, 1.5, 1.4], "600 K": [1.3, 1.3, 1.4, 1.4], "900 K": [1.3, 1.3, 1.3, 1.3]}, "overlap_of_these_bands_eV": 1.05}, "structure": {"cell": {"a": 6.939, "c": 16.32}, "sites": [["Li", "6c", 0, 0, 0.2257], ["Li", "18f", 0.022, 0.2613, 0.9186], ["Pt", "9d", 0.6081, 0, 0], ["Pt", "9e", 0.7387, 0, 0.5], ["Si", "6c", 0, 0, 0.3979]], "relaxed_in": "r²SCAN", "starting_structure": "a calculated one from the Materials Project"}, "ground_state": {"method": "r²SCAN", "program": "dft", "energy_above_hull_meV_per_atom": 0, "magnetic_order": "none"}, "notes_on_the_results": {"notes": ["The bands are r²SCAN's, corrected by a fit to HSE06's own levels at 46 k-points. Near the edges the fit misses a point that is left out of it by about 9 meV, on average.", "The bands have an overlap of 1.05 eV, against an overlap of 0.84 eV in r²SCAN with spin–orbit coupling. A narrow gap or an overlap can change much with the method, and these results with it. HSE06 was made self-consistent on a thin k-mesh, which can widen a narrow gap by about 0.05 eV.", "Within 0.3 eV of their bottom, the conduction bands have minima at a point near k = (0, 0, 0.33) (2 valleys, in one spin–orbit branch), at a point near k = (0, 0, 0.5) (2 valleys, in one spin–orbit branch, 0.06 eV higher) and at a point near k = (0.03, 0, 1.44) (2 valleys, in one spin–orbit branch, 0.23 eV higher). Here k is in the reciprocal axes of the conventional cell. Valleys with a barrier of under 15 meV between them count as one. Where the coupling parts the spins, a valley that is named for a point may lie beside it.", "BoltzTraP2 interpolated the bands from 644 k-points that symmetry leaves distinct, and misses further points in and around the overlap by about 9 meV.", "If the real crystal has a gap, even HSE06 may leave it too narrow or closed, since the structure was relaxed without one, which can move the bonds that set it.", "The undoped crystal's own electrons and holes change the coefficient by 10 μV/K or more up to 10²¹ per cm³ at 300 K, up to 10²¹ at 600 K and up to 10²¹ at 900 K, and the second set's often at heavier doping and lower temperature too. Those values, of which some even have their sign reversed, hang on the overlap, and on giving electrons and holes the same relaxation time.", "The undoped values hang on the overlap, and the coefficient above all on the assumption that electrons and holes have the same relaxation time.", "No doping that was calculated gives the coefficient the carriers' own sign, so they have no power factor."]}, "run_times": {"this_property": ["r²SCAN+SOC single point with band energies, 11 runs (16 atoms, 6×6×6 k-mesh): from 18 s (bands at 4 k-points) to 64 s (bands at 100 k-points) on 16 vCPUs (AMD EPYC), summing to 8.1 min.", "Gaussian-process model of a hybrid's correction to the bands, 4 runs: 2 s each on 4 vCPUs, summing to 8 s.", "HSE06+SOC single point with band energies, 3 runs (16 atoms, 16 k-points, light settings): from 4.3 min (bands at 12 k-points) to 5.8 min (bands at 18 k-points) on 16 vCPUs (AMD EPYC), summing to 15 min.", "BoltzTraP2, band interpolation and Boltzmann transport (16 atoms, 20 bands, 644 irreducible k-points): 77 s on 4 vCPUs (AMD EPYC).", "BoltzTraP2, band interpolation and search for valleys (16 atoms, 20 bands, 644 irreducible k-points): 40 s on 4 vCPUs (Intel Xeon).", "Together these used 6.2 vCPU-hours."]}}